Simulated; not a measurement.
{"formula": "RbPb2Ta3O10", "space_group": "P4/mmm", "property": "electric field gradients and quadrupole couplings", "method": {"name": "r²SCAN", "program": "dft", "known_error": "In our tests on 74 crystals, 83 quadrupole couplings of various elements lay typically 10% from the measured ones, and within 25% four times in five, though small ones can be far off."}, "notes": ["The gradients are for atoms at rest. Vzz is the tensor's principal value of largest size. A coupling is the size of eQVzz/h, for the isotope's tabulated quadrupole moment Q (Stone, IAEA, INDC(NDS)-0833, 2021). A site's number counts its element's sites in the structure's order.", "Spin–orbit coupling is left out, which can move the gradients at and beside Pb and Ta. In our tests it moved some heavy elements' by next to nothing, and Bi's in Bi₂Se₃ by over half.", "We haven't compared a gradient at Pb with measurement, so the known error doesn't cover it.", "The remaining notes are on the crystal's structure and ground state.", "The gap in r²SCAN is typically 20 to 30% too narrow, by our tests."], "caution": "Some of these results are doubtful; see the notes after them.", "values": {"sites": {"Rb": {"Vzz_1e21_V_per_m2": 2.03, "asymmetry": 0.0, "Vzz_axis": "along c", "isotope": "87Rb", "quadrupole_coupling_size_MHz": 6.56, "highest_NQR_line_MHz": 3.28}, "Pb": {"Vzz_1e21_V_per_m2": 4.44, "asymmetry": 0.0}, "Ta1": {"Vzz_1e21_V_per_m2": -5.07, "asymmetry": 0.0, "isotope": "181Ta", "quadrupole_coupling_size_MHz": 389, "highest_NQR_line_MHz": 83.3}, "Ta2": {"Vzz_1e21_V_per_m2": 3.32, "asymmetry": 0.0, "isotope": "181Ta", "quadrupole_coupling_size_MHz": 255, "highest_NQR_line_MHz": 54.6}, "O1": {"Vzz_1e21_V_per_m2": 0.96, "asymmetry": 0.9, "isotope": "17O", "quadrupole_coupling_size_MHz": 0.595, "highest_NQR_line_MHz": 0.16}, "O2": {"Vzz_1e21_V_per_m2": -3.89, "asymmetry": 0.0, "isotope": "17O", "quadrupole_coupling_size_MHz": 2.41, "highest_NQR_line_MHz": 0.723}, "O3": {"Vzz_1e21_V_per_m2": -0.3, "asymmetry": 0.0, "isotope": "17O", "quadrupole_coupling_size_MHz": 0.184, "highest_NQR_line_MHz": 0.055}, "O4": {"Vzz_1e21_V_per_m2": 2.61, "asymmetry": 0.97, "isotope": "17O", "quadrupole_coupling_size_MHz": 1.61, "highest_NQR_line_MHz": 0.43}}}, "structure": {"cell": {"a": 3.941, "c": 15.345}, "sites": [["Rb", "1a", 0, 0, 0], ["Pb", "2g", 0, 0, 0.3529], ["Ta", "1d", 0.5, 0.5, 0.5], ["Ta", "2h", 0.5, 0.5, 0.2137], ["O", "2e", 0, 0.5, 0.5], ["O", "2h", 0.5, 0.5, 0.0984], ["O", "2h", 0.5, 0.5, 0.3708], ["O", "4i", 0, 0.5, 0.2384]], "relaxed_in": "r²SCAN", "starting_structure": "a calculated one, made by putting other elements into a structure from the Materials Project or the Crystallography Open Database and relaxing it with the learned potential PET-OMat"}, "ground_state": {"method": "r²SCAN", "program": "dft", "energy_above_hull_meV_per_atom": 26, "magnetic_order": "none"}, "notes_on_the_results": {"notes": ["Where the asymmetry is near 1, Vzz's sign and axis say little."]}, "run_times": {"this_property": ["r²SCAN single point with electric field gradients (16 atoms, 196 k-points): 16 s on 4 vCPUs (Intel Xeon)."]}}